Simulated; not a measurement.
{"formula": "Na2CaUCl8", "space_group": "P2/m", "property": "relaxed structure and formation energy", "method": {"name": "r²SCAN+U (U = 1 eV on uranium)", "program": "dft", "known_error": "On oxides and halides of Ce and uranium in our tests, it missed measured formation enthalpies by 0.04 eV per atom on average."}, "notes": ["A learned potential took the relaxation's first steps, and DFT finished it. No distortion of lower symmetry was looked for, except any that an order of spins or orbitals brings, so the crystal may be unstable against one.", "The values with spin–orbit coupling rest on a further run, with no atom moved and the spins started along c. All the others leave it out.", "The hull is built from a list of measured and predicted phases of these elements, in the same method. Most of those were relaxed by a learned potential and then loosely by DFT, which in a few left the potential's cell as it was.", "The energies of the metals with a U, and of O₂, F₂ and Cl₂, each have a shift that is fitted to measured formation enthalpies.", "A label such as Cl1 counts that element's sites, in the structure's order.", "The formation energy is relative to bcc Na, fcc Ca, uranium's fitted energy and Cl₂'s fitted energy.", "Our list of phases has no other structure of this formula, so none was compared.", "The moments on uranium are the spins alone, without the orbital moment, which opposes the spin and is usually as large or larger. The real moments on uranium, and their order, may be quite different, or they may vanish.", "Uranium has no stable isotope, so this crystal is radioactive.", "The formation energy isn't corrected for spin–orbit coupling.", "In our tests on UO₂, CeO₂ and CeF₃, the gap in r²SCAN+U was about 1 to 3 eV too narrow (against the measured gaps in Chen and Kaltsoyannis, J. Phys. Chem. C 126, 11426, 2022; Lukens et al., Chemical Science, 2023; and Itoh et al., Journal of Luminescence, 2009).", "With spin–orbit coupling a gap in r²SCAN+U is usually too narrow, so it needn't be nearer the real one than the gap without.", "r²SCAN+U can choose the wrong magnetic order, or give one to a crystal that really has none."], "caution": "Some of these results are doubtful; see the notes after them.", "structure": {"cell": {"a": 6.322, "b": 8.321, "c": 6.528, "beta": 92.77}, "sites": [["Na", "2i", 0, 0.2343, 0], ["Ca", "1g", 0.5, 0, 0.5], ["U", "1h", 0.5, 0.5, 0.5], ["Cl", "2m", 0.2336, 0, 0.1793], ["Cl", "2n", 0.2339, 0.5, 0.1799], ["Cl", "4o", 0.2777, 0.2649, 0.6608]], "relaxed_in": "r²SCAN+U (U = 1 eV on uranium)", "before_relaxation": {"source": "a calculated one from the Alexandria database", "space_group": "P2/m", "cell": {"a": 6.523, "b": 8.401, "c": 6.633, "beta": 93.9}, "sites": [["Na", "2i", 0, 0.2349, 0], ["Ca", "1g", 0.5, 0, 0.5], ["U", "1h", 0.5, 0.5, 0.5], ["Cl", "2m", 0.215, 0, 0.198], ["Cl", "2n", 0.2172, 0.5, 0.1993], ["Cl", "4o", 0.3039, 0.2671, 0.6748]]}}, "values": {"formation_energy_eV_per_atom": -2.225, "energy_above_hull_meV_per_atom": 32, "band_gap_eV": 1.85, "gap_is_direct": false, "least_direct_gap_eV": 1.87, "density_g_per_cm3": 2.94, "volume_Å3_per_atom": 28.59, "magnetic_order": "ferromagnetic", "kind_of_order_is_decided_in_this_method": false, "net_moment_μB_per_formula_unit": 2.0, "band_gap_with_spin_orbit_eV": 1.74, "dimensions_of_bonding": 3, "is_polar": false, "nearest_neighbours_Å": {"Ca–Cl": 2.62, "U–Cl": 2.62, "Na–Cl": 2.68}, "neighbours": {"Na": "6 Cl (2 at 2.68, 2 at 2.88 and 2 at 2.90 Å) [NaCl₆ octahedron, angles 80 to 97°]", "Ca": "6 Cl (2 at 2.62 and 4 at 2.84 Å) [CaCl₆ octahedron, angles 78 to 102°]", "U": "6 Cl (2 at 2.62 and 4 at 2.65 Å) [UCl₆ octahedron, angles 85 to 95°]", "Cl1": "1 Ca at 2.62 Å and 2 Na at 2.68 Å", "Cl2": "1 U at 2.62 Å and 2 Na at 2.88 Å", "Cl3": "1 U at 2.65 Å, 1 Ca at 2.84 Å and 1 Na at 2.90 Å"}, "shortest_distances_of_other_pairs_Å": {"Na–Na": 3.9}, "lowest_mixture_of_other_formulas": [{"formula": "Na2UCl6", "space_group": "P-31m", "share_of_atoms": 0.75, "formation_energy_eV_per_atom": -2.101, "structure_is_by_analogy": true}, {"formula": "CaCl2", "space_group": "Pbcn", "share_of_atoms": 0.25, "formation_energy_eV_per_atom": -2.724, "structure_is_from": "the Materials Project"}], "energy_above_that_mixture_meV_per_atom": 32}, "notes_on_the_results": {"notes": ["Through its 6 Cl, Na shares edges with 2 Na, and corners with 4 Ca and 4 U. Through its 6 Cl, Ca shares edges with 2 U, and corners with 8 Na. Through its 6 Cl, U shares edges with 2 Ca, and corners with 8 Na.", "The magnetic order is undecided, since the lowest states are too close to rank with confidence.", "Occupations of the f shells' natural orbitals, out of 1 for each spin, with U = 1 eV on uranium: U, majority 1.00 × 2, 0.15, 0.12, 0.08, 0.04 × 2 and minority 0.09 × 2, 0.08, 0.04 × 2, 0.03, 0.00. These 5f orbitals are found without spin–orbit coupling, which would mix them, so the real states are combinations of them.", "The electrons with a U may settle in several states, and this is the lowest that a search found in this cell.", "The band gap is indirect, from the zone-boundary point k = (0.5, 0, −0.5) to the zone-boundary point k = (0.5, 0.5, −0.5). Both edges of the gap belong to the majority spin. The least direct gap within one spin lies at the zone-boundary point k = (0.5, 0.5, −0.5). Here k is in the reciprocal axes of the conventional cell."]}, "run_times": {"relaxation_and_ground_state": ["The learned potential PET-OMat, first guess at the structure, which DFT may not use (12 atoms): 10 s on 4 vCPUs (Intel Xeon).", "r²SCAN+U single point, 15 runs: from 8 s (12 atoms, 24 k-points, light settings) to 2.2 min (12 atoms, 36 k-points, spin-polarised) on 4 vCPUs, summing to 10 min.", "r²SCAN+U single point, 4 runs (spin-polarised): from 41 s (12 atoms, 108 k-points) to 4.0 min (24 atoms, 60 k-points) on 16 vCPUs (Intel Xeon), summing to 7.9 min.", "r²SCAN+U search for the lowest filling of the orbitals, 2 runs (12 atoms, 8 k-points, spin-polarised, light settings): 20 to 63 s each on 4 vCPUs (AMD EPYC).", "r²SCAN+U relaxation (12 atoms, 36 k-points, spin-polarised, 17 steps): 4.8 min on 16 vCPUs (Intel Xeon).", "r²SCAN+U single point with band energies, 2 runs (12 atoms, 120 k-points, spin-polarised): 27 s (bands at 90 k-points) and 40 s (bands at 34 k-points) on 16 vCPUs (Intel Xeon).", "r²SCAN+U single point with band energies (12 atoms, 24 k-points, bands at 18 k-points, spin-polarised): 32 s on 4 vCPUs (AMD EPYC).", "r²SCAN+U+SOC single point with band energies, 2 runs (12 atoms, 24 k-points): 90 s (bands at 18 k-points) and 6.7 min (with a search for the band edges over many further k-points) on 16 vCPUs (Intel Xeon).", "Together these used 6.7 vCPU-hours."]}}